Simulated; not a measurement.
{"formula": "La3Se5", "space_group": "P6_3/mcm", "property": "electric field gradients and quadrupole couplings", "method": {"name": "r²SCAN+rVV10", "program": "dft", "known_error": "In our tests on 74 crystals, 83 quadrupole couplings of various elements lay typically 10% from the measured ones, and within 25% four times in five, though small ones can be far off."}, "notes": ["The gradients are for atoms at rest. Vzz is the tensor's principal value of largest size. A coupling is the size of eQVzz/h, for the isotope's tabulated quadrupole moment Q (Stone, IAEA, INDC(NDS)-0833, 2021). A site's number counts its element's sites in the structure's order."], "caution": "Some of these results are doubtful; see the notes after them.", "structure": {"cell": {"a": 9.07, "c": 5.99}, "sites": [["La", "6g", 0.3648, 0, 0.25], ["Se", "4d", "1/3", "2/3", 0], ["Se", "6g", 0.722, 0, 0.25]], "relaxed_in": "r²SCAN+rVV10", "starting_structure": "a calculated one from the Alexandria database"}, "values": {"sites": {"La": {"Vzz_1e21_V_per_m2": 2.83, "asymmetry": 0.92, "Vzz_axis": "along c", "isotope": "139La", "quadrupole_coupling_size_MHz": 14.1, "highest_NQR_line_MHz": 2.75}, "Se1": {"Vzz_1e21_V_per_m2": 25.6, "asymmetry": 0.0}, "Se2": {"Vzz_1e21_V_per_m2": -4.89, "asymmetry": 0.58}}}, "ground_state": {"method": "r²SCAN+rVV10", "program": "dft", "energy_above_hull_meV_per_atom": 44, "magnetic_order": "none"}, "notes_on_the_results": {"notes": ["At Se1 and Se2, a coarser mesh of k-points may change the gradient by up to a quarter, or by 0.04 × 10²¹ V/m² where it is small.", "Where the asymmetry is near 1, Vzz's sign and axis say little."]}, "run_times": {"this_property": ["r²SCAN+rVV10 single point with electric field gradients, 2 runs (16 atoms): 16 s (324 k-points) and 22 s (539 k-points) on 16 vCPUs (AMD EPYC)."]}}